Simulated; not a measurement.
{"material": "amorphous Sc₂O₃", "defect": "interstitial C", "method": "These results are calculated by density functional theory, in the hybrid HSE06 unless a key names another functional. The film is modelled by 6 periodic cells, with no surface, which were chosen from 11 for a low energy and a wide gap. First the learned potential PET-MAD-S 1.6 quenched them from the melt at about 300 K/ps, with springs to keep hot anions from pairing. r²SCAN then aged each by keeping whichever of over 100 local disturbances lowered it, and r²SCAN+rVV10 relaxed it to zero stress. Plain r²SCAN then relaxed its atoms once more. Each site is a random hollow of a cell. The film only relaxes about the defect, and isn't melted or annealed with it, so an impurity that was there during growth may be bonded otherwise. The search can move the defect by a bond or more, and to another place at each charge. Our plane-wave PAW DFT code relaxed each charge at fixed volume and spin, first in r²SCAN (500 eV) from distorted starts and from the neighbouring charges' structures, and then in HSE06 (450 eV) from the best of those, at Γ. Spin–orbit coupling and zero-point motion are left out. Charged cells have Kumagai and Oba's correction, and vertical levels that of Gake et al., both in our own code, with the film's dielectric constants from perturbation theory in r²SCAN, at Γ in one to three of its cells.", "known_error": "In our tests, mostly on vacancies, H and main-group guests in oxides and nitrides, a site's thermodynamic level in HSE06 moved by 0.05 eV in VASP at the same structures (root mean square), by 0.2 in a cell four times as large, and by 0.2 with 60% more starts, which moved a mean of six sites by 0.1. Most hardly moved, and a few by 1 eV or more. Those starts moved HSE06's vertical levels by 0.4 eV, and formation energies in both HSE06 and r²SCAN by 0.2, apart from two sites in Si₃N₄. Where we compared them, HSE06's gaps of such cells lay from about 1.5 eV under measured ones (SiO₂ and AlN) to about 1 over (Nb₂O₅), so whether a level near an edge is in a real film's gap isn't settled.", "check_against_measurements": "In HSE06, eleven vertical levels in amorphous oxides were 0.9 eV from measured absorption, photoemission and detrapping energies (root mean square), which misses our bar of 0.6, though an absorption also has the attraction that these leave out. The error in a change was 1.2 eV, against 2.1 for predicting none. HSE06's thermodynamic levels in two silicate glasses failed against redox potentials in melts: under 80% of pairs were in order, and changes were worse than predicting none. A melt compensates each charge and these cells don't, and the errors follow the defect's charge, by about 1 eV for each unit.", "definitions": "A level is the Fermi level at which two relaxed charges are equal in energy, whatever barrier lies between them. A vertical level keeps the atoms of its first charge, and has no attraction between electron and hole. Each method's edges are its own highest filled and lowest empty levels of the same cell with nothing added. They can be tail states, and they and the film's own traps can lie on the miscoordinated atoms that a fast quench leaves. U is the level at which a charge gains an electron less that at which it loses one. It is given only at sites where every carrier is on or beside the defect, and the spin on the C changes in both steps with no bond between anions made or broken, so its mean needn't be the difference of the mean levels. A carrier counts as spread if under about half of it lies in a sphere of 15 atoms' volume. So small a cell can't hold a shallow, hydrogen-like state. A state with no unpaired electron is spin-restricted. Each method has its own state of each charge, which is the lowest that it found, except that one with a spread carrier has to be 0.7 eV lower to count, and one with a carrier trapped elsewhere 0.5 eV. Charges that weren't tried can be lower, as the film itself can trap further carriers. A bond is any contact within 0.45 Å of the covalent radii's sum that no third atom bridges at over 80°. Formation energies have the Fermi level at the method's own valence edge, and exchange atoms with graphite. They leave out what the glass itself gained, where undoing the defect shows a gain. If the C held all the change, its formal valence would be the charge. An atom's spin or share is that in its Voronoi cell.", "charges_tried": ["+4", "+3", "+2", "+1", "0", "−1", "−2", "−3", "−4"], "site": "5 of 6", "place_angstrom": [2.5, 0.47, 5.77], "the_host_cells_atoms_by_number_of_bonds_in_r2scan": {"O": {"3": 8, "4": 53, "5": 2}, "Sc": {"5": 11, "6": 26, "7": 5}}, "structure_before_relaxing_made_from_the_r2scan_host": {"lattice_angstrom": [[10.518, -0.123, 0.108], [-0.118, 10.982, 0.083], [0.105, 0.084, 10.846]], "positions_angstrom": {"O1": [6.5, -0.03, 3.46], "O2": [6.84, 2.67, 5.05], "O3": [3.23, 4.29, 2.77], "O4": [3.95, -0.95, 3.33], "O5": [5.04, 7.86, 0.3], "O6": [5.99, 0.11, 6.39], "O7": [1.18, 1.28, 5.27], "O8": [9.23, 2.09, 10.16], "O9": [8.89, 8.97, 6.63], "O10": [5.4, 5.91, -1.46], "O11": [10.9, 10.58, 10.19], "O12": [6.25, -0.32, 0.74], "O13": [9.0, -0.37, 1.39], "O14": [6.27, 8.39, 5.98], "O15": [8.16, 3.49, 7.5], "O16": [5.26, 9.25, 8.31], "O17": [3.16, 1.71, 8.37], "O18": [5.86, 2.42, 2.44], "O19": [6.55, 3.13, 10.33], "O20": [8.63, 0.66, 7.03], "O21": [10.67, 5.75, 2.15], "O22": [0.53, 10.8, 7.45], "O23": [5.48, 3.18, 7.77], "O24": [0.5, 2.74, 8.07], "O25": [7.52, 6.22, 3.82], "O26": [0.6, 2.98, 2.21], "O27": [2.74, 4.35, 7.74], "O28": [1.46, 2.12, 10.8], "O29": [7.48, 7.95, 8.78], "O30": [11.72, 0.1, 1.99], "O31": [9.42, 0.78, 4.06], "O32": [5.35, 4.83, 4.64], "O33": [3.49, 9.95, 0.95], "O34": [5.79, 8.33, 3.07], "O35": [3.35, 1.62, 3.09], "O36": [3.02, 10.1, 9.26], "O37": [5.55, 5.5, 1.45], "O38": [8.7, 8.67, 3.5], "O39": [9.23, 3.96, 4.58], "O40": [8.34, 5.58, 9.3], "O41": [8.46, 2.61, 1.83], "O42": [0.13, 5.57, 7.64], "O43": [3.38, 10.1, 5.92], "O44": [1.27, 3.91, 5.24], "O45": [11.55, 6.57, 4.77], "O46": [8.19, 5.34, 1.13], "O47": [3.52, 7.18, 3.81], "O48": [-0.1, 8.02, 9.47], "O49": [8.73, 6.26, 6.18], "O50": [6.28, 5.56, 6.9], "O51": [2.6, 6.85, 1.38], "O52": [7.87, 8.06, 0.92], "O53": [2.52, 6.78, 9.68], "O54": [5.7, 11.73, 9.17], "O55": [8.25, 10.55, 9.48], "O56": [1.39, 8.05, 7.1], "O57": [3.48, 4.03, 10.62], "O58": [3.83, 2.79, 5.69], "O59": [3.76, 6.68, 6.73], "O60": [0.93, 9.63, 4.45], "O61": [-0.04, 8.36, 1.3], "O62": [3.76, 12.43, 0.53], "O63": [0.44, 4.79, 10.35], "Sc64": [4.93, 9.73, 10.27], "Sc65": [2.27, 8.16, 5.33], "Sc66": [4.77, 0.51, 2.03], "Sc67": [1.0, 6.9, 11.03], "Sc68": [4.08, 6.03, 10.86], "Sc69": [-0.15, 9.83, 2.69], "Sc70": [2.46, 0.13, 4.19], "Sc71": [1.27, 9.39, 8.56], "Sc72": [10.0, 0.84, 8.66], "Sc73": [1.88, 3.52, 9.44], "Sc74": [7.03, 6.83, 10.56], "Sc75": [2.06, 2.59, 6.62], "Sc76": [2.07, 5.88, 3.12], "Sc77": [4.53, 3.13, 3.89], "Sc78": [4.14, 10.96, 7.67], "Sc79": [3.9, 8.4, 2.1], "Sc80": [8.91, 6.89, 2.31], "Sc81": [9.2, 7.08, 8.05], "Sc82": [5.51, 6.31, 3.33], "Sc83": [9.27, 9.21, -0.13], "Sc84": [2.1, 6.3, 7.84], "Sc85": [7.44, 4.71, 5.33], "Sc86": [7.19, 9.55, 2.24], "Sc87": [7.39, 1.07, 10.39], "Sc88": [6.74, 4.52, 8.58], "Sc89": [9.63, 4.0, 8.81], "Sc90": [10.09, -0.31, 5.8], "Sc91": [7.99, 7.82, 5.19], "Sc92": [4.67, 2.43, 9.55], "Sc93": [5.48, 7.33, 7.62], "Sc94": [4.44, 4.57, 6.56], "Sc95": [2.24, 11.23, 10.89], "Sc96": [7.3, 9.84, 7.71], "Sc97": [10.63, 2.53, 4.25], "Sc98": [6.94, 1.9, 6.86], "Sc99": [2.62, 2.8, 1.51], "Sc100": [7.62, 1.66, 3.51], "Sc101": [6.74, 3.82, 1.28], "Sc102": [9.84, 4.16, 1.33], "Sc103": [5.27, 9.84, 4.9], "Sc104": [-0.06, 5.33, 5.59], "Sc105": [-0.33, 1.41, 0.99], "C106": [2.5, 0.47, 5.77]}}, "gap_in_hse06_ev": 5.32, "gap_in_r2scan_ev": 4.04, "levels": [{"charges": "+4/+3", "above_valence_edge_in_hse06_ev": 3.41, "below_conduction_edge_in_hse06_ev": 1.91, "above_valence_edge_in_r2scan_ev": 2.65}, {"charges": "+3/+2", "above_valence_edge_in_hse06_ev": 2.47, "below_conduction_edge_in_hse06_ev": 2.85, "above_valence_edge_in_r2scan_ev": 1.63}, {"charges": "+2/+1", "above_valence_edge_in_hse06_ev": 3.61, "below_conduction_edge_in_hse06_ev": 1.71, "above_valence_edge_in_r2scan_ev": 2.61}, {"charges": "+1/0", "above_valence_edge_in_hse06_ev": 3.18, "below_conduction_edge_in_hse06_ev": 2.15, "above_valence_edge_in_r2scan_ev": 2.38}, {"charges": "0/−1", "above_valence_edge_in_hse06_ev": 3.43, "below_conduction_edge_in_hse06_ev": 1.89, "above_valence_edge_in_r2scan_ev": 2.62}, {"charges": "−1/−2", "above_valence_edge_in_hse06_ev": 3.89, "below_conduction_edge_in_hse06_ev": 1.43, "above_valence_edge_in_r2scan_ev": 3.02}, {"charges": "−2/−3", "above_valence_edge_in_hse06_ev": 4.44, "below_conduction_edge_in_hse06_ev": 0.88, "above_valence_edge_in_r2scan_ev": 3.62}, {"charges": "−3/−4", "above_valence_edge_in_hse06_ev": 3.85, "below_conduction_edge_in_hse06_ev": 1.47, "above_valence_edge_in_r2scan_ev": 3.1}, {"charges": "+4/+2", "above_valence_edge_in_hse06_ev": 2.94, "below_conduction_edge_in_hse06_ev": 2.38, "above_valence_edge_in_r2scan_ev": 2.14}, {"charges": "+2/0", "above_valence_edge_in_hse06_ev": 3.39, "below_conduction_edge_in_hse06_ev": 1.93, "above_valence_edge_in_r2scan_ev": 2.49}, {"charges": "−2/−4", "above_valence_edge_in_hse06_ev": 4.15, "below_conduction_edge_in_hse06_ev": 1.17, "above_valence_edge_in_r2scan_ev": 3.36}], "vertical_levels": [{"from_charge": "+3", "to_charge": "+4", "above_valence_edge_in_hse06_ev": 0.86, "below_conduction_edge_in_hse06_ev": 4.46}, {"from_charge": "+3", "to_charge": "+2", "above_valence_edge_in_hse06_ev": 4.58, "below_conduction_edge_in_hse06_ev": 0.74}, {"from_charge": "+2", "to_charge": "+3", "above_valence_edge_in_hse06_ev": -0.46, "below_conduction_edge_in_hse06_ev": 5.78, "notes_on_hse06": ["Here it lies within the valence band."]}, {"from_charge": "+2", "to_charge": "+1", "above_valence_edge_in_hse06_ev": 5.04, "below_conduction_edge_in_hse06_ev": 0.28}, {"from_charge": "+1", "to_charge": "+2", "above_valence_edge_in_hse06_ev": 1.77, "below_conduction_edge_in_hse06_ev": 3.55}, {"from_charge": "+1", "to_charge": "0", "above_valence_edge_in_hse06_ev": 4.75, "below_conduction_edge_in_hse06_ev": 0.57}, {"from_charge": "0", "to_charge": "+1", "above_valence_edge_in_hse06_ev": 1.29, "below_conduction_edge_in_hse06_ev": 4.03}, {"from_charge": "0", "to_charge": "−1", "above_valence_edge_in_hse06_ev": 4.56, "below_conduction_edge_in_hse06_ev": 0.76}, {"from_charge": "−1", "to_charge": "0", "above_valence_edge_in_hse06_ev": 2.23, "below_conduction_edge_in_hse06_ev": 3.09}, {"from_charge": "−1", "to_charge": "−2", "above_valence_edge_in_hse06_ev": 4.93, "below_conduction_edge_in_hse06_ev": 0.39}, {"from_charge": "−2", "to_charge": "−1", "above_valence_edge_in_hse06_ev": 2.7, "below_conduction_edge_in_hse06_ev": 2.62}, {"from_charge": "−3", "to_charge": "−2", "above_valence_edge_in_hse06_ev": 2.63, "below_conduction_edge_in_hse06_ev": 2.69}, {"from_charge": "−3", "to_charge": "−4", "above_valence_edge_in_hse06_ev": 5.49, "below_conduction_edge_in_hse06_ev": -0.17, "notes_on_hse06": ["Here it lies within the conduction band."]}, {"from_charge": "−4", "to_charge": "−3", "above_valence_edge_in_hse06_ev": 2.56, "below_conduction_edge_in_hse06_ev": 2.76}], "u_by_charge_in_hse06_ev": {"+3": -0.95, "+2": 1.14, "+1": -0.43, "0": 0.25, "−1": 0.46, "−2": 0.55, "−3": -0.59}, "states_in_hse06": [{"charge": "+4", "unpaired_electrons": 0, "lowest_of_the_charges_tried_at_fermi_levels": "below 2.94 eV", "formation_energy_in_r2scan_ev": -5.08, "correction_included_in_hse06_ev": 1.62, "bonds_of_the_added_C": "O at 1.26, O at 1.27, O at 1.30 Å", "unpaired_electrons_tried_in_either_method": [0], "starts": {"HSE06": 1, "r²SCAN": 10}, "largest_force_ev_per_angstrom": 0.033, "relaxed_positions_of_atoms_that_moved_over_0.15_angstrom": {"O3": [3.79, 4.36, 2.69], "O4": [3.55, -1.52, 4.23], "O5": [4.84, 7.92, 0.66], "O6": [5.56, 0.28, 6.27], "O7": [2.12, 0.74, 5.63], "O9": [8.85, 8.83, 6.64], "O10": [5.46, 6.15, -1.5], "O14": [6.25, 8.59, 6.17], "O16": [5.37, 9.32, 8.56], "O18": [6.16, 2.42, 2.29], "O19": [6.59, 3.25, 10.22], "O20": [8.54, 0.5, 7.0], "O22": [0.64, 10.78, 7.19], "O23": [5.43, 3.39, 7.64], "O24": [0.54, 2.66, 8.2], "O26": [1.18, 3.66, 2.51], "O28": [1.45, 2.26, 11.07], "O29": [7.85, 8.09, 9.03], "O30": [11.55, 0.19, 2.1], "O32": [5.5, 4.79, 4.65], "O33": [3.37, 10.19, 1.67], "O34": [5.68, 8.33, 3.25], "O35": [3.54, 1.58, 3.07], "O36": [3.08, 10.16, 9.67], "O37": [5.76, 5.55, 1.2], "O38": [8.54, 8.69, 3.61], "O39": [9.17, 4.01, 4.36], "O41": [9.08, 2.48, 2.04], "O43": [2.69, 10.03, 6.98], "O44": [0.8, 3.33, 5.45], "O45": [11.73, 6.18, 4.87], "O46": [8.39, 5.25, 1.08], "O47": [3.53, 6.88, 3.82], "O50": [6.25, 5.83, 6.81], "O53": [2.52, 7.25, 9.61], "O54": [5.85, 12.03, 8.9], "O56": [1.14, 7.93, 7.14], "O58": [3.63, 3.21, 5.54], "O59": [3.61, 6.83, 6.75], "O60": [0.73, 9.71, 4.41], "O62": [3.85, 12.51, 0.42], "O63": [0.56, 4.89, 10.3], "Sc64": [4.84, 9.6, 10.49], "Sc65": [2.29, 7.88, 5.33], "Sc66": [4.99, 0.73, 1.88], "Sc69": [-0.39, 9.82, 2.69], "Sc70": [2.38, -0.05, 3.52], "Sc71": [1.54, 9.09, 8.78], "Sc74": [7.24, 6.72, 10.51], "Sc75": [2.16, 2.71, 6.74], "Sc76": [2.09, 5.59, 3.05], "Sc77": [4.78, 3.03, 4.0], "Sc78": [4.29, 11.09, 7.97], "Sc79": [3.76, 8.32, 2.4], "Sc81": [9.4, 7.12, 7.94], "Sc82": [5.4, 6.12, 3.21], "Sc84": [1.99, 6.27, 7.94], "Sc86": [7.05, 9.41, 2.2], "Sc87": [7.32, 1.13, 10.26], "Sc88": [6.75, 4.69, 8.39], "Sc90": [9.79, -0.58, 5.66], "Sc91": [7.78, 7.67, 5.21], "Sc92": [4.7, 2.69, 9.47], "Sc93": [5.32, 7.44, 7.64], "Sc94": [4.39, 4.78, 6.46], "Sc95": [2.25, 11.34, 11.09], "Sc96": [7.37, 9.72, 7.87], "Sc97": [10.46, 2.58, 3.95], "Sc99": [2.89, 2.99, 1.54], "Sc101": [6.87, 3.92, 1.15], "Sc102": [10.14, 4.18, 1.34], "Sc104": [-0.11, 5.12, 5.61], "Sc105": [-0.44, 1.25, 0.75], "C106": [1.91, -0.14, 6.51]}}, {"charge": "+3", "unpaired_electrons": 1, "carriers": "on or beside the defect", "formation_energy_in_r2scan_ev": -2.43, "correction_included_in_hse06_ev": 0.95, "bonds_of_the_added_C": "O at 1.31, O at 1.35, O at 1.39, Sc at 2.37 Å", "atoms_with_most_spin": [{"atom": "C106", "spin": 0.51}, {"atom": "O43", "spin": 0.13, "from_the_added_atom_angstrom": 1.3, "bonds": "C at 1.31, Sc at 2.15, Sc at 2.55 Å"}], "other_minima": [{"uncorrected_energy_over_this_in_hse06_ev": 0.11, "unpaired_electrons": 1}], "unpaired_electrons_tried_in_either_method": [1], "starts": {"HSE06": 3, "r²SCAN": 24}, "largest_force_ev_per_angstrom": 0.022, "relaxed_positions_of_atoms_that_moved_over_0.15_angstrom": {"O4": [3.61, -1.39, 3.98], "O6": [5.83, 0.13, 6.36], "O7": [1.19, 1.09, 5.39], "O17": [3.18, 1.82, 8.56], "O22": [0.67, 10.79, 7.3], "O33": [3.54, 10.07, 1.26], "O36": [3.08, 10.15, 9.44], "O43": [2.75, 10.79, 6.35], "O47": [3.51, 6.99, 3.77], "O53": [2.47, 7.07, 9.63], "O54": [5.79, 11.9, 9.06], "O56": [1.54, 8.14, 7.06], "O60": [0.75, 9.61, 4.44], "Sc65": [2.2, 8.15, 5.17], "Sc66": [4.91, 0.67, 1.92], "Sc69": [-0.27, 9.73, 2.65], "Sc70": [2.27, 0.07, 3.8], "Sc71": [1.44, 9.2, 8.7], "Sc75": [2.12, 2.77, 6.7], "Sc78": [4.22, 11.13, 7.88], "Sc90": [9.85, -0.42, 5.71], "Sc92": [4.71, 2.6, 9.6], "C106": [1.74, 0.44, 6.5]}}, {"charge": "+2", "unpaired_electrons": 0, "carriers": "on or beside the defect", "lowest_of_the_charges_tried_at_fermi_levels": "above 2.94 eV and below 3.39 eV", "formation_energy_in_r2scan_ev": -0.8, "correction_included_in_hse06_ev": 0.51, "bonds_of_the_added_C": "O at 1.28, O at 1.29, Sc at 2.23 Å", "other_minima": [{"uncorrected_energy_over_this_in_hse06_ev": 0.05, "unpaired_electrons": 0}], "unpaired_electrons_tried_in_either_method": [0, 2], "starts": {"HSE06": 2, "r²SCAN": 37}, "largest_force_ev_per_angstrom": 0.036, "relaxed_positions_of_atoms_that_moved_over_0.15_angstrom": {"O1": [6.68, -0.11, 3.46], "O3": [3.82, 4.45, 2.76], "O4": [4.1, -0.93, 3.38], "O7": [2.0, 0.77, 5.35], "O11": [10.9, 10.76, 10.26], "O17": [3.06, 1.81, 8.84], "O18": [6.22, 2.35, 2.39], "O21": [10.71, 5.9, 2.17], "O24": [0.51, 2.73, 8.32], "O26": [1.26, 3.71, 2.66], "O28": [1.47, 2.36, 11.17], "O30": [11.61, 0.16, 2.12], "O31": [9.61, 0.69, 4.33], "O33": [3.41, 10.08, 1.02], "O35": [3.55, 1.66, 3.07], "O37": [5.75, 5.61, 1.21], "O41": [9.27, 2.36, 2.23], "O43": [3.25, 10.09, 6.03], "O44": [0.85, 3.28, 5.63], "O45": [11.8, 6.08, 4.97], "O46": [8.42, 4.99, 1.31], "O52": [7.93, 7.92, 0.87], "O58": [3.73, 3.02, 5.67], "O60": [1.09, 9.38, 4.21], "O61": [0.03, 8.44, 1.19], "O62": [3.93, 12.55, 0.58], "Sc65": [2.23, 7.92, 5.24], "Sc66": [4.96, 0.56, 2.01], "Sc69": [-0.24, 9.69, 2.69], "Sc70": [2.38, 0.0, 3.47], "Sc74": [6.95, 6.91, 10.45], "Sc75": [2.18, 2.5, 6.85], "Sc76": [2.1, 5.67, 3.06], "Sc77": [4.8, 3.04, 4.04], "Sc78": [4.26, 11.08, 7.86], "Sc80": [8.84, 6.69, 2.31], "Sc82": [5.35, 6.15, 3.24], "Sc86": [7.17, 9.38, 2.18], "Sc89": [9.62, 4.03, 8.98], "Sc90": [9.98, -0.49, 5.92], "Sc92": [4.74, 2.63, 9.63], "Sc95": [2.37, 11.5, 10.73], "Sc97": [10.57, 2.53, 4.08], "Sc99": [2.92, 3.0, 1.61], "Sc100": [7.81, 1.56, 3.55], "Sc102": [10.21, 4.09, 1.47], "Sc104": [-0.08, 5.05, 5.73], "Sc105": [-0.34, 1.2, 0.81], "C106": [2.85, 0.27, 6.15]}}, {"charge": "+1", "unpaired_electrons": 1, "carriers": "on or beside the defect", "formation_energy_in_r2scan_ev": 1.81, "correction_included_in_hse06_ev": 0.17, "bonds_of_the_added_C": "O at 1.37, O at 1.42, Sc at 2.43, Sc at 2.54 Å", "atoms_with_most_spin": [{"atom": "C106", "spin": 0.54}, {"atom": "O43", "spin": 0.1, "from_the_added_atom_angstrom": 1.4, "bonds": "C at 1.37, Sc at 2.14, Sc at 2.29, Sc at 2.36 Å"}], "other_minima": [{"uncorrected_energy_over_this_in_hse06_ev": 0.2, "unpaired_electrons": 1}, {"uncorrected_energy_over_this_in_hse06_ev": 0.33, "unpaired_electrons": 1}], "unpaired_electrons_tried_in_either_method": [1], "starts": {"HSE06": 3, "r²SCAN": 42}, "largest_force_ev_per_angstrom": 0.035, "relaxed_positions_of_atoms_that_moved_over_0.15_angstrom": {"O4": [3.53, -1.29, 4.06], "O5": [4.93, 7.85, 0.58], "O6": [5.81, 0.12, 6.38], "O7": [1.0, 1.53, 5.17], "O10": [5.52, 6.07, -1.4], "O11": [11.02, 10.4, 10.04], "O16": [5.47, 9.22, 8.55], "O17": [3.22, 1.73, 8.51], "O21": [10.65, 5.65, 2.03], "O22": [0.99, 10.78, 7.25], "O29": [7.95, 8.11, 9.03], "O33": [3.56, 10.05, 1.33], "O34": [5.67, 8.41, 3.21], "O36": [3.16, 10.06, 9.55], "O42": [0.14, 5.45, 7.49], "O43": [2.94, 9.68, 6.87], "O44": [1.31, 4.35, 4.67], "O45": [11.29, 6.86, 4.48], "O47": [3.44, 7.0, 3.9], "O48": [0.07, 7.93, 9.52], "O53": [2.6, 6.97, 9.63], "O54": [5.88, 11.91, 9.04], "O56": [1.09, 7.84, 7.07], "O60": [0.69, 9.77, 4.5], "O63": [0.53, 4.76, 10.19], "Sc64": [4.94, 9.6, 10.5], "Sc65": [2.05, 8.23, 5.24], "Sc66": [4.88, 0.64, 1.96], "Sc70": [2.19, 0.27, 4.01], "Sc71": [1.55, 9.15, 8.62], "Sc72": [10.12, 0.79, 8.74], "Sc73": [1.92, 3.37, 9.41], "Sc74": [7.28, 6.78, 10.49], "Sc75": [2.21, 2.27, 6.71], "Sc76": [1.98, 5.73, 3.19], "Sc78": [4.27, 10.99, 7.93], "Sc79": [3.74, 8.35, 2.33], "Sc81": [9.45, 7.12, 7.99], "Sc89": [9.66, 3.97, 8.65], "Sc90": [9.99, -0.14, 5.7], "Sc95": [2.26, 11.17, 11.02], "Sc96": [7.41, 9.82, 7.85], "Sc97": [10.59, 2.78, 4.16], "Sc102": [9.86, 4.13, 1.11], "Sc104": [-0.08, 5.54, 5.45], "C106": [2.36, -0.15, 6.51]}}, {"charge": "0", "unpaired_electrons": 2, "carriers": "on or beside the defect", "lowest_of_the_charges_tried_at_fermi_levels": "above 3.39 eV and below 3.43 eV", "formation_energy_in_r2scan_ev": 4.19, "bonds_of_the_added_C": "O at 1.30, Sc at 2.34, Sc at 2.40 Å", "atoms_with_most_spin": [{"atom": "C106", "spin": 1.23}, {"atom": "O58", "spin": 0.26, "from_the_added_atom_angstrom": 1.3, "bonds": "C at 1.30, Sc at 2.10, Sc at 2.17, Sc at 2.21 Å"}], "other_minima": [{"uncorrected_energy_over_this_in_hse06_ev": 0.06, "unpaired_electrons": 0}, {"uncorrected_energy_over_this_in_hse06_ev": 0.25, "unpaired_electrons": 0}], "unpaired_electrons_tried_in_either_method": [0, 2], "starts": {"HSE06": 3, "r²SCAN": 41}, "largest_force_ev_per_angstrom": 0.008, "relaxed_positions_of_atoms_that_moved_over_0.15_angstrom": {"O6": [6.15, -0.04, 6.38], "O17": [3.0, 1.83, 8.6], "O43": [3.5, 9.78, 5.94], "Sc70": [2.62, 0.15, 4.41], "Sc75": [1.93, 2.49, 6.74], "Sc77": [4.53, 3.21, 3.73], "Sc78": [4.22, 10.86, 7.58], "C106": [3.95, 1.52, 5.86]}}, {"charge": "−1", "unpaired_electrons": 1, "carriers": "on or beside the defect", "lowest_of_the_charges_tried_at_fermi_levels": "above 3.43 eV and below 3.89 eV", "formation_energy_in_r2scan_ev": 6.8, "correction_included_in_hse06_ev": -0.01, "bonds_of_the_added_C": "O at 1.37, Sc at 2.25, Sc at 2.37 Å", "atoms_with_most_spin": [{"atom": "C106", "spin": 0.63}, {"atom": "O58", "spin": 0.12, "from_the_added_atom_angstrom": 1.4, "bonds": "C at 1.37, Sc at 2.03, Sc at 2.07, Sc at 2.08 Å"}], "other_minima": [{"uncorrected_energy_over_this_in_hse06_ev": 0.1, "unpaired_electrons": 1}], "unpaired_electrons_tried_in_either_method": [1, 3], "starts": {"HSE06": 3, "r²SCAN": 33}, "largest_force_ev_per_angstrom": 0.023, "relaxed_positions_of_atoms_that_moved_over_0.15_angstrom": {"O6": [6.15, -0.01, 6.41], "O17": [3.03, 1.83, 8.61], "O30": [11.65, 0.07, 1.82], "O43": [3.51, 9.79, 5.95], "O44": [1.23, 3.81, 5.35], "Sc70": [2.68, 0.21, 4.44], "Sc75": [2.0, 2.43, 6.74], "C106": [3.96, 1.54, 5.73]}}, {"charge": "−2", "unpaired_electrons": 0, "carriers": "on or beside the defect", "lowest_of_the_charges_tried_at_fermi_levels": "above 3.89 eV and below 4.15 eV", "formation_energy_in_r2scan_ev": 9.83, "correction_included_in_hse06_ev": 0.14, "bonds_of_the_added_C": "O at 1.47, Sc at 2.21, Sc at 2.28, Sc at 2.71 Å", "unpaired_electrons_tried_in_either_method": [0, 2], "starts": {"HSE06": 2, "r²SCAN": 36}, "largest_force_ev_per_angstrom": 0.019, "relaxed_positions_of_atoms_that_moved_over_0.15_angstrom": {"O6": [6.25, -0.18, 6.35], "O7": [1.15, 1.5, 5.29], "O14": [6.29, 8.2, 5.87], "O15": [8.04, 3.36, 7.59], "O17": [2.96, 1.78, 8.76], "O22": [0.66, 10.93, 7.39], "O23": [5.31, 3.28, 7.84], "O30": [11.63, 0.07, 1.78], "O39": [9.26, 3.95, 4.77], "O43": [3.52, 9.72, 5.94], "O44": [1.39, 4.34, 4.69], "O45": [11.33, 6.81, 4.58], "O54": [5.75, 11.83, 9.02], "O58": [3.73, 2.89, 5.76], "O59": [3.81, 6.61, 6.88], "O60": [0.97, 9.83, 4.5], "Sc65": [2.16, 8.25, 5.24], "Sc70": [2.73, 0.31, 4.54], "Sc75": [2.17, 2.29, 6.91], "Sc76": [2.03, 5.78, 3.22], "Sc78": [4.25, 10.86, 7.49], "Sc95": [2.25, 11.34, 10.75], "Sc97": [10.71, 2.68, 4.23], "Sc98": [6.64, 1.8, 6.84], "Sc103": [5.33, 9.72, 4.83], "Sc104": [-0.03, 5.47, 5.51], "C106": [4.11, 1.49, 5.92]}}, {"charge": "−3", "unpaired_electrons": 1, "carriers": "on or beside the defect", "formation_energy_in_r2scan_ev": 13.45, "correction_included_in_hse06_ev": 0.36, "bonds_of_the_added_C": "Sc at 2.12, Sc at 2.14, Sc at 2.21, Sc at 2.28 Å", "atoms_with_most_spin": [{"atom": "C106", "spin": 0.69}], "other_minima": [{"uncorrected_energy_over_this_in_hse06_ev": 0.66, "unpaired_electrons": 1, "carriers": "some trapped elsewhere in the film"}], "unpaired_electrons_tried_in_either_method": [1], "starts": {"HSE06": 2, "r²SCAN": 32}, "largest_force_ev_per_angstrom": 0.013, "relaxed_positions_of_atoms_that_moved_over_0.15_angstrom": {"O3": [3.03, 4.36, 2.46], "O4": [3.78, -0.92, 3.39], "O5": [5.1, 7.66, 0.15], "O6": [6.28, -0.06, 6.51], "O7": [1.01, 1.59, 5.2], "O9": [8.79, 9.14, 6.61], "O10": [5.8, 5.24, -0.47], "O11": [11.0, 10.42, 10.09], "O14": [6.07, 8.15, 5.46], "O15": [8.04, 3.62, 7.41], "O16": [5.6, 9.04, 8.4], "O17": [3.13, 1.65, 8.58], "O19": [6.6, 2.92, 10.31], "O20": [8.73, 0.82, 7.16], "O21": [10.63, 5.65, 1.96], "O25": [7.64, 6.32, 3.88], "O26": [0.47, 2.98, 2.07], "O28": [1.42, 1.99, 10.74], "O29": [8.06, 8.19, 9.19], "O31": [9.32, 0.96, 4.03], "O32": [5.48, 4.95, 4.88], "O34": [5.69, 8.36, 2.77], "O35": [3.36, 1.78, 2.98], "O36": [3.12, 9.94, 9.24], "O37": [5.36, 5.34, 2.11], "O39": [9.16, 4.09, 4.69], "O42": [0.11, 5.48, 7.48], "O43": [3.69, 9.16, 6.39], "O44": [1.21, 4.47, 4.55], "O45": [11.17, 6.94, 4.46], "O47": [3.38, 7.2, 3.89], "O48": [0.15, 7.92, 9.5], "O49": [8.61, 6.35, 6.3], "O50": [5.88, 5.85, 7.43], "O53": [2.68, 6.55, 9.73], "O55": [8.4, 10.69, 9.58], "O56": [1.11, 7.91, 7.07], "O58": [3.58, 3.24, 5.43], "O59": [3.37, 6.51, 6.57], "O60": [0.87, 9.85, 4.53], "O63": [0.45, 4.74, 10.17], "Sc64": [4.99, 9.57, 10.3], "Sc68": [4.11, 5.87, 11.16], "Sc70": [2.38, 0.42, 4.1], "Sc72": [10.14, 0.85, 8.72], "Sc73": [1.91, 3.38, 9.38], "Sc75": [2.37, 2.19, 6.65], "Sc76": [1.88, 5.87, 3.15], "Sc77": [4.44, 3.51, 3.66], "Sc78": [4.29, 10.86, 7.72], "Sc79": [3.79, 8.4, 2.22], "Sc81": [9.35, 7.07, 8.09], "Sc82": [5.6, 6.56, 3.68], "Sc84": [1.98, 6.17, 7.93], "Sc85": [7.46, 4.7, 5.5], "Sc89": [9.64, 3.95, 8.65], "Sc90": [10.07, -0.08, 5.76], "Sc93": [4.98, 7.67, 7.06], "Sc96": [7.46, 9.94, 7.93], "Sc97": [10.56, 2.78, 4.15], "Sc100": [7.51, 1.75, 3.46], "Sc101": [6.58, 3.99, 1.18], "Sc102": [9.72, 4.11, 1.06], "Sc103": [5.06, 10.13, 5.01], "Sc104": [-0.12, 5.59, 5.44], "C106": [3.68, 0.63, 5.79]}}, {"charge": "−4", "unpaired_electrons": 0, "carriers": "on or beside the defect", "lowest_of_the_charges_tried_at_fermi_levels": "above 4.15 eV", "formation_energy_in_r2scan_ev": 16.55, "correction_included_in_hse06_ev": 0.7, "bonds_of_the_added_C": "Sc at 2.15, Sc at 2.15, Sc at 2.22, Sc at 2.27, Sc at 2.42 Å", "unpaired_electrons_tried_in_either_method": [0], "starts": {"HSE06": 1, "r²SCAN": 28}, "largest_force_ev_per_angstrom": 0.04, "relaxed_positions_of_atoms_that_moved_over_0.15_angstrom": {"O3": [2.85, 4.63, 1.93], "O5": [5.07, 7.71, 0.24], "O6": [6.36, -0.19, 6.45], "O7": [1.09, 1.58, 5.23], "O10": [5.75, 5.24, -0.42], "O11": [10.98, 10.44, 10.11], "O14": [6.09, 8.11, 5.53], "O15": [7.99, 3.57, 7.42], "O16": [5.59, 9.11, 8.44], "O19": [6.58, 2.95, 10.35], "O20": [8.74, 0.77, 7.12], "O21": [10.58, 5.68, 1.97], "O25": [7.67, 6.27, 3.88], "O26": [0.5, 2.95, 2.03], "O28": [1.46, 1.98, 10.73], "O29": [8.03, 8.18, 9.21], "O32": [5.59, 4.9, 5.03], "O34": [5.76, 8.36, 2.91], "O35": [3.34, 1.8, 2.99], "O36": [3.12, 9.98, 9.24], "O37": [5.35, 5.45, 2.09], "O42": [0.1, 5.49, 7.45], "O43": [3.7, 9.24, 6.35], "O44": [1.18, 4.46, 4.4], "O45": [11.18, 6.93, 4.53], "O48": [0.13, 7.92, 9.51], "O49": [8.6, 6.26, 6.29], "O50": [5.8, 5.98, 7.64], "O51": [2.51, 7.13, 1.46], "O53": [2.62, 6.55, 9.8], "O54": [5.9, 11.8, 8.95], "O55": [8.42, 10.69, 9.57], "O56": [1.12, 7.94, 7.11], "O57": [3.54, 3.84, 10.46], "O58": [3.39, 3.62, 5.42], "O59": [3.33, 6.62, 6.63], "O60": [0.93, 9.85, 4.55], "O63": [0.41, 4.71, 10.15], "Sc64": [4.95, 9.55, 10.31], "Sc68": [4.01, 5.79, 11.28], "Sc70": [2.53, 0.41, 4.22], "Sc73": [1.89, 3.38, 9.36], "Sc75": [2.46, 2.32, 6.61], "Sc76": [1.91, 5.9, 3.12], "Sc77": [4.72, 2.68, 4.39], "Sc78": [4.27, 10.91, 7.58], "Sc82": [5.57, 6.45, 3.74], "Sc84": [1.93, 6.21, 8.0], "Sc85": [7.51, 4.59, 5.53], "Sc88": [6.65, 4.57, 8.73], "Sc89": [9.62, 3.96, 8.64], "Sc90": [10.14, -0.11, 5.76], "Sc93": [4.97, 7.75, 7.12], "Sc94": [4.33, 4.8, 6.69], "Sc96": [7.49, 9.9, 7.93], "Sc97": [10.63, 2.7, 4.11], "Sc98": [6.85, 1.79, 6.95], "Sc101": [6.51, 4.0, 1.24], "Sc102": [9.71, 4.11, 1.07], "Sc103": [5.18, 10.06, 4.94], "Sc104": [-0.11, 5.53, 5.4], "C106": [4.03, 0.98, 5.65]}}]}